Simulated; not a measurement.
{"formula": "Hg2AsCl2", "space_group": "C2/m", "property": "band gap under pressure", "method": {"name": "r²SCAN+rVV10, from cells of slightly less and more volume with the shape and atoms relaxed, at 0 K", "program": "dft", "known_error": "In our tests of r²SCAN on nine mostly stiff crystals without moments, the gap's dE/d ln V was on average 1.0 eV from the measured one and its dE/dP 7 meV per GPa, though a soft crystal's error per GPa can be many times that."}, "notes": ["The slopes leave out spin–orbit coupling, which can change them.", "The remaining notes are on the crystal's structure and ground state.", "The gap in r²SCAN+rVV10 is typically 20 to 30% too narrow, by our tests."], "caution": "Some of these results are doubtful; see the notes after them.", "values": {"gap_slope_with_pressure_meV_per_GPa": 19.1, "gap_slope_with_log_volume_eV": -0.83, "least_direct_gap_slope_with_log_volume_eV": -1.32, "hydrostatic_bulk_modulus_GPa": 43.7}, "structure": {"cell": {"a": 14.029, "b": 8.231, "c": 8.862, "beta": 97.2}, "sites": [["Hg", "4i", 0.2185, 0, 0.4793], ["Hg", "4i", 0.2775, 0, 0.9583], ["Hg", "8j", 0.0183, 0.247, 0.7561], ["As", "4i", 0.0423, 0, 0.3898], ["As", "4i", 0.4442, 0, 0.0919], ["Cl", "4i", 0.1103, 0, 0.0148], ["Cl", "4i", 0.3913, 0, 0.5198], ["Cl", "8j", 0.2313, 0.2247, 0.7389]], "relaxed_in": "r²SCAN+rVV10", "starting_structure": "a measured one from the Crystallography Open Database"}, "ground_state": {"method": "r²SCAN+rVV10", "program": "dft", "energy_above_hull_meV_per_atom": 0, "band_gap_eV": 1.7, "band_gap_with_spin_orbit_eV": 1.68, "magnetic_order": "none"}, "notes_on_the_results": {"notes": ["With 2% less and more volume (steps of 0.02 in ln V), and the shape and atoms relaxed, the pressure changes by +0.93 and −0.82 GPa, which is a bulk modulus of 43.7 GPa. Each 1% of volume changes a by 0.20%, b by 0.33% and c by 0.52%, and the angles too.", "The r²SCAN+rVV10 gap changes by +17 meV when squeezed and by −16 meV when stretched, so dE/d ln V is −0.83 eV and dE/dP is 19.1 meV per GPa.", "The least direct gap changes by +26 meV when squeezed and by −27 meV when stretched, so its dE/d ln V is −1.32 eV and its dE/dP is 30.3 meV per GPa.", "A slope of under 1 eV in the volume is within the method's error, so even its sign is unsure."]}, "run_times": {"this_property": ["r²SCAN+rVV10 relaxation in a fixed cell, 7 runs (20 atoms, 72 k-points): from 20 s (3 steps) to 40 s (6 steps) on 16 vCPUs (AMD EPYC), summing to 3.5 min.", "r²SCAN+rVV10 single point with band energies, 3 runs (20 atoms): from 10 s (18 k-points, bands at 29 k-points) to 16 s (24 k-points, bands at 49 k-points) on 16 vCPUs (AMD EPYC), summing to 37 s.", "Together these used 67 vCPU-minutes."]}}